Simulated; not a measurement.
{"reaction": "InF3(CO) → InF3 + CO", "what": "Loss of CO from carbonyltrifluoroindium as a neutral molecule, in the gas", "ligands": {"CO": "carbonyl"}, "about": "Each species is calculated as one uncharged molecule in vacuum, in its lowest form found, whatever its form in a real solid, liquid or vapour. Molecules are chosen to fill series, and some have never been made.", "series": ["Loss of CO from MF3(CO) as a neutral molecule, in the gas", "Loss of L from InF3L as a neutral molecule, in the gas", "Loss of CO from In(CO)Z3 as a neutral molecule, in the gas"], "method": {"program": "The DFT code, in Gaussian basis sets, with all electrons and scalar relativity (X2C).", "structures": "Shapes, conformers and spins were searched with the learned potential OrbMol-v2. The lowest few of each spin were then relaxed in PBE0-D3(BJ), which also gave the harmonic vibrations. That used x2c-TZVPPall on C and H, and the energies' basis on other atoms.", "energies": "Single points on those structures, each with a search for lower electronic states, in x2c-TZVPPall (quadruple zeta from K on) with added diffuse functions, and with no counterpoise correction. Open shells are unrestricted, and so is a singlet where that lowers it. Each species has the spin that is lowest in ωB97M-V, which is the main method. ωB97M(2) is a double hybrid.", "CCSD(T)": "On restricted Hartree–Fock orbitals, in x2c-TZVPPall, plus MP2's change on going to x2c-QZVPPall with added diffuse functions. Hf to Hg instead have cc-pwCVTZ-PP and cc-pwCVQZ-PP, with core potentials. The valence is correlated, with any shells just under it, and the rest is frozen. It isn't extrapolated to a complete basis.", "thermal_terms": "An ideal gas at 1 bar, of rigid rotors with PBE0-D3(BJ)'s unscaled harmonic vibrations. The entropy of modes under about 100 cm⁻¹ is damped by Grimme's formula. Only one conformer counts, so entropies and free energies of floppy molecules are rough. All the methods share these terms, and the spin–orbit shift.", "charges_and_bond_orders": "Intrinsic charges and spin populations come from the DFT code's own form of intrinsic atomic orbitals, and bond orders are Wiberg–Mayer indices in similar orbitals.", "spin_orbit_coupling": "Its shift is that of self-consistent two-component PBE0, in a triple-zeta basis with spin–orbit core potentials on heavy atoms. A light degenerate radical has its first-order lowering instead, and a free F, Cl or Br atom has its hydride's shift plus that lowering (an atom's from the DFT code's built-in PBE atom)."}, "check_against_measurements": "On 25 measured binding enthalpies of neutral ligands (mostly CO on transition metals, and amines and ethers on group 13), ωB97M-V is off by a mean of 13 kJ/mol (12%), and misses the marks that were set beforehand. Its changes between like molecules are 52% off, and 23 of the 27 clear ones have the right sign. The other methods' mean errors are PBE0-D3(BJ) 14% (a miss), r²SCAN-D4 17% (a miss), ωB97M(2) 27% (a miss), CCSD(T) 9.9% on 18. CCSD(T)'s leaves out 2 cases with a free Cu atom or opposed spins, withheld by a rule made after this check showed that such values can be far off.", "check_of_the_search": "Of 139 random reactions that were searched again, with 2.5 times the effort and other random starts, 0 of 263 species and 2 of 32 saddles came out over 4 kJ/mol lower. The largest fall in a barrier was 41 kJ/mol (13%). The reaction enthalpies moved by a mean of 0.1 kJ/mol (0.04%). That leaves out 1 whose repeat hadn't ended.", "products_less_reactants": {"enthalpy_at_298_K_kJ_per_mol": {"ωB97M-V": 44.0, "PBE0-D3(BJ)": 45.6, "r²SCAN-D4": 48.0, "ωB97M(2)": 47.2, "CCSD(T)": 45.7}, "agreement": "The 5 values agree on its sign. They span 4 kJ/mol, or 9% of ωB97M-V's.", "its_parts_kJ_per_mol": {"ωB97M-V electronic energy": 48.7, "spin–orbit shift": 0.0, "PBE0-D3(BJ) zero-point energy": -4.5, "heating to 298 K": -0.2}, "PBE0-D3(BJ)_entropy_at_298_K_J_per_mol_K": 122, "ωB97M-V_Gibbs_energy_at_1_bar_kJ_per_mol": {"298 K": 8, "500 K": -18, "700 K": -44}, "D3(BJ)_dispersion's_part_of_PBE0's_value_kJ_per_mol": 4.0}, "the_broken_bond_in_PBE0-D3(BJ)": {"ligand": "CO", "distances_Å": {"In–C": 2.51}, "bond_order": 0.36, "relaxed_force_constant_N_per_m": 40, "ligand's_intrinsic_charge_e": 0.22, "ligand's_Bader_charge_e": 0.09, "electronic_energy_to_part_the_unrelaxed_fragments_kJ_per_mol": 54, "their_relaxation_afterwards_kJ_per_mol": {"the rest": -3, "the ligand": 0}}, "ceilings_on_the_rate": {"method": "A rough ceiling, as no path was searched: the equilibrium constant, times the rate at which the two products would rejoin if every collision of hard spheres 5 Å across did so, and at most kT/h. A barrier to rejoining, a change of spin or the need to line up makes the real rate lower, perhaps by powers of ten. It's the forward rate alone, in the high-pressure limit, so a small molecule at a reactor's pressure can be far slower, and a surface far faster. The rates aren't checked against measurements, and an error of 10 kJ/mol changes one 8-fold at 300 °C. The methods share their entropies, whose error can be tenfold too, and isn't in the spread.", "200 °C": {"log10_of_the_rate_per_s": {"ωB97M-V": 11.5, "PBE0-D3(BJ)": 11.4, "r²SCAN-D4": 11.1, "ωB97M(2)": 11.2, "CCSD(T)": 11.4}, "spread_across_methods_in_powers_of_ten": 0.4, "in_ωB97M-V": {"set_by": "the products' parting", "ΔH_kJ_per_mol": 42, "log10_of_the_prefactor_of_exp(−ΔH/RT)_per_s": 16.2}}, "300 °C": {"log10_of_the_rate_per_s": {"ωB97M-V": 12.4, "PBE0-D3(BJ)": 12.2, "r²SCAN-D4": 12.0, "ωB97M(2)": 12.1, "CCSD(T)": 12.2}, "spread_across_methods_in_powers_of_ten": 0.4, "in_ωB97M-V": {"set_by": "the products' parting", "ΔH_kJ_per_mol": 41, "log10_of_the_prefactor_of_exp(−ΔH/RT)_per_s": 16.1}}, "400 °C": {"log10_of_the_rate_per_s": {"ωB97M-V": 13.0, "PBE0-D3(BJ)": 12.8, "r²SCAN-D4": 12.7, "ωB97M(2)": 12.7, "CCSD(T)": 12.8}, "spread_across_methods_in_powers_of_ten": 0.3, "in_ωB97M-V": {"set_by": "the products' parting", "ΔH_kJ_per_mol": 40, "log10_of_the_prefactor_of_exp(−ΔH/RT)_per_s": 16.0}}}, "species": [{"species": "InF3(CO)", "name": "carbonyltrifluoroindium", "formula": "CF3InO", "spin": "singlet", "starts_relaxed": {"by the learned potential": 32, "by DFT, until clearly higher": 4}, "in_PBE0-D3(BJ)": {"bonds_to_the_centre": [{"ligand": "F", "count": 3, "distances_Å": {"In–F": 1.932}, "bond_order": 0.63, "relaxed_force_constant_N_per_m": 348, "ligand's_intrinsic_charge_e": -0.6}, {"ligand": "CO", "count": 1, "distances_Å": {"In–C": 2.51}, "bond_order": 0.36, "relaxed_force_constant_N_per_m": 40, "ligand's_intrinsic_charge_e": 0.22}], "angles_degrees": {"C–In–F": [94, 95], "F–In–F": [119, 120]}, "centre's_charge_e": {"intrinsic": 1.59, "Bader": 2.06}, "dipole_moment_D": 2.99, "highest_filled_level_eV": -10.67, "orbital_gap_eV": 7.9, "zero_point_energy_kJ_per_mol": 31.4, "entropy_at_298_K_J_per_mol_K": 385, "strongest_harmonic_infrared_bands_[cm⁻¹,km/mol]": [[124, 57], [143, 66], [173, 20], [619, 202], [2319, 51]], "atoms_Å": "In 0.000 0.000 0.000; F 0.027 -1.073 -1.606; F -1.457 1.235 0.290; F 1.163 -0.465 1.471; C 1.540 1.764 -0.906; O 2.219 2.553 -1.303"}}, {"species": "InF3", "name": "indium trifluoride", "formula": "F3In", "spin": "singlet", "starts_relaxed": {"by the learned potential": 16, "by DFT, until clearly higher": 3}, "in_PBE0-D3(BJ)": {"bonds_to_the_centre": [{"ligand": "F", "count": 3, "distances_Å": {"In–F": 1.919}, "bond_order": 0.68, "relaxed_force_constant_N_per_m": 374, "ligand's_intrinsic_charge_e": -0.58}], "angles_degrees": {"F–In–F": [120]}, "centre's_charge_e": {"intrinsic": 1.74, "Bader": 2.08}, "dipole_moment_D": 0.02, "highest_filled_level_eV": -11.18, "orbital_gap_eV": 7.74, "zero_point_energy_kJ_per_mol": 13.5, "entropy_at_298_K_J_per_mol_K": 309, "strongest_harmonic_infrared_bands_[cm⁻¹,km/mol]": [[123, 62], [143, 54], [636, 203]], "atoms_Å": "In 0.000 0.000 0.000; F 0.510 -1.172 -1.431; F -0.026 1.899 -0.272; F -0.483 -0.725 1.710"}}, {"species": "CO", "name": "carbon monoxide", "formula": "CO", "smiles": "[C-]#[O+]", "spin": "singlet"}], "run_times": ["search over shapes, conformers and spins, with the learned potential OrbMol-v2, 3 runs (2 to 6 atoms): 11 to 27 s each on 4 vCPUs (AMD EPYC, Intel Xeon).", "PBE0-D3(BJ) relaxations and vibrations, in the DFT code, 3 runs (2 to 6 atoms): 6 to 274 s each on 4 vCPUs (AMD EPYC).", "single points in four functionals, with PBE0's charges and bond orders, in the DFT code, 3 runs (2 to 6 atoms): 9 to 89 s each on 4 vCPUs (AMD EPYC).", "PBE0 single points without and with spin–orbit coupling, in the DFT code, 3 runs (2 to 6 atoms): 3 to 9 s each on 4 vCPUs (AMD EPYC).", "CCSD(T) in a triple-zeta basis, and MP2 in a quadruple-zeta one, in the DFT code, 2 runs (4 to 6 atoms): 13 to 40 s each on 8 vCPUs (AMD EPYC).", "CCSD(T) in a triple-zeta basis, and MP2 in a quadruple-zeta one, in the DFT code (2 atoms): 3 s on 4 vCPUs (AMD EPYC).", "PBE0-D3(BJ) single points of the two unrelaxed fragments, in the DFT code (4 atoms): 8 s on 4 vCPUs (AMD EPYC)."]}